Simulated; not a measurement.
{"formula": "Ca4ZnIn2", "space_group": "R-3m", "property": "plasma frequency and Fermi velocity", "method": {"name": "r²SCAN", "program": "The DFT code and BoltzTraP2 26.3.1", "known_error": "In our tests on 28 metals, its plasma frequencies missed the measured ones by 13% in the median and were mostly too high, most of all in the magnets Fe and FeSn, at 1.7 and 2.6 times the measured."}, "notes": ["BoltzTraP2 interpolated the bands from 663 irreducible k-points. The sums over the Fermi surface are at 300 K, without spin–orbit coupling. The plasma frequency is Drude's, unscreened. All electrons are taken to have one mean free path λ, which isn't calculated. Correlations that make electrons heavier are left out.", "These are the figures of the magnetic order that is given, and can change much with that order."], "caution": "The crystal's structure or ground state is in some doubt; see the notes after the results.", "values": {"plasma_frequency_eV": 2.61, "rms_fermi_velocity_1e5_m_per_s": 3.35, "resistivity_times_mean_free_path_1e-16_ohm_m2": 27.2, "lowest_plasma_frequency_eV": 2.37, "highest_plasma_frequency_eV": 2.72, "resistivity_times_mean_free_path_along_best_axis_1e-16_ohm_m2": 25.2, "resistivity_times_mean_free_path_along_worst_axis_1e-16_ohm_m2": 32.2, "spin_polarisation_of_current_percent": -2}, "structure": {"cell": {"a": 5.334, "c": 26.418}, "sites": [["Ca", "6c", 0, 0, 0.1239], ["Ca", "6c", 0, 0, 0.3737], ["Zn", "3a", 0, 0, 0], ["In", "6c", 0, 0, 0.2509]], "relaxed_in": "r²SCAN", "starting_structure": "a calculated one from the Alexandria database"}, "ground_state": {"method": "r²SCAN", "program": "dft", "energy_above_hull_meV_per_atom": 79, "magnetic_order": "ferromagnetic", "kind_of_order_is_decided_in_this_method": false}, "notes_on_the_results": {"notes": ["The plasma frequency is 2.72 eV in the ab plane and 2.37 along c, with a root mean square of 2.61.", "The resistivity times λ is 25.2 × 10⁻¹⁶ Ω m² in the ab plane and 32.2 along c, with a harmonic mean of 27.2.", "The mean plasma frequency is 1.82 eV for the majority spin and 1.87 eV for the minority spin, which add in squares. In these sums the two spins have 0.19 and 0.53 states per eV and atom, with root-mean-square velocities of 4.60 and 2.79 × 10⁵ m/s. With one relaxation time, the current's spin polarisation is 2%, in favour of the minority spin.", "The remaining notes are on the crystal's structure and ground state.", "The magnetic order is undecided, since a rougher run with opposed spins, which are slight within the atomic spheres, ended near or below parallel spins and wasn't followed up. DFT often gives a metal weak moments that the real one lacks, so this one's may not be real."]}, "run_times": {"this_property": ["r²SCAN single point with band energies, 7 runs (7 atoms, 500 k-points, spin-polarised): from 13 s (bands at 98 k-points) to 30 s (bands at 663 k-points) on 16 vCPUs (AMD EPYC), summing to 2.3 min.", "BoltzTraP2, band interpolation and Boltzmann transport, 4 runs (7 atoms, 9 bands): from 5 s (48 irreducible k-points) to 10 s (663 irreducible k-points) on 4 vCPUs (AMD EPYC), summing to 26 s.", "Together these used 39 vCPU-minutes."]}}